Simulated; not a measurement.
{"formula": "HfZr9Zn2", "space_group": "P4/mmm", "property": "Bader charges", "method": {"name": "r²SCAN, with Bader's analysis of the density", "program": "our DFT code", "known_error": "In our tests on over 100 crystals, our DFT code's and VASP's mean charges of an element differed by 0.01 e in the median, and by about 0.3 e at most, in perchlorates, where our DFT code's match a calculation with all the electrons."}, "notes": ["Sites are numbered by element in the order of the structure's list, and are given only where an element's atoms differ by 0.05 e or more.", "A Bader charge is not an oxidation state: in a salt it's usually smaller, and in an alloy it also counts how the atoms share the space.", "Our own script averages the atoms' charges, and gives any maximum of the density on a bond between two like atoms of a non-metal or metalloid to those atoms.", "Electrons between the atoms, as in an electride, count as an atom's unless the density has a maximum there.", "The values leave out spin–orbit coupling."], "structure": {"cell": {"a": 4.415, "c": 13.193}, "sites": [["Hf", "1a", 0, 0, 0], ["Zr", "1c", 0.5, 0.5, 0], ["Zr", "2e", 0, 0.5, 0.5], ["Zr", "2h", 0.5, 0.5, 0.3406], ["Zr", "4i", 0, 0.5, 0.1728], ["Zn", "2g", 0, 0, 0.3391]], "relaxed_in": "r²SCAN", "starting_structure": "a calculated one from the Alexandria database"}, "values": {"mean_charges_e": {"Hf": -0.33, "Zr": 0.34, "Zn": -1.35}, "charges_of_unlike_sites_e": {"Zr1": 0.39, "Zr2": 0.5, "Zr3": 0.31, "Zr4": 0.25}, "mean_basin_volumes_Å3": {"Hf": 24.5, "Zr": 20.7, "Zn": 23.3}}, "ground_state": {"method": "r²SCAN", "program": "our DFT code", "energy_above_hull_meV_per_atom": 58, "magnetic_order": "none"}, "run_times": {"this_property": ["Our DFT code, r²SCAN single point with Bader charges (12 atoms, 384 k-points): 63 s on 4 vCPUs (Intel Xeon)."]}}